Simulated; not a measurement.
{"formula": "NbI5", "space_group": "P-1", "property": "each d shell's own U and V, and the gap and moments with them", "method": {"name": "linear response for U and V, starting from the crystal as relaxed in r²SCAN+rVV10", "program": "dft", "settings": {"element": "Nb"}, "run_in": "PBEsol+U+V", "as_run": ["The DFT code calculated U and V by linear response in PBEsol, without spin and with no atom moved, and repeated that until they were self-consistent."], "by_quantity": ["band gap: PBEsol with its own U and V"], "in_general": "U, the repulsion within a d shell, and V, that with the ligands' p shells, come from their occupations' response to shifted levels, self-consistently in PBEsol, on the ground state's structure and magnetic order. A U belongs to its functional and orbitals, here the 2+ ions'. Gaps missed measured ones by 0.7 eV on average. A 3d oxide's valence top can be falsely O p, as in LiCoO₂. The DFT code calculates the states, their responses and each U and V. Our own scripts take means, gaps and orbitals' shares from its outputs, and the middle of any V that it gives only as a range.", "caveats": ["U and V are calculated, but the orbitals on which they act were chosen here partly for giving gaps nearer to some measured ones, perhaps including this crystal's."]}, "notes": ["The DFT code calculated U and V by linear response in PBEsol, without spin and with no atom moved, and repeated that until they were self-consistent."], "structure": {"cell": {"a": 7.031, "b": 7.623, "c": 10.353, "alpha": 108.98, "beta": 90.95, "gamma": 116.28}, "sites": [["Nb", "2i", 0.1069, 0.2231, 0.2236], ["I", "2i", 0.0759, 0.8129, 0.558], ["I", "2i", 0.1272, 0.6113, 0.85], ["I", "2i", 0.2479, 0.1897, 0.9542], ["I", "2i", 0.3167, 0.0052, 0.2507], ["I", "2i", 0.4606, 0.592, 0.3369]], "relaxed_in": "r²SCAN+rVV10", "starting_structure": "a measured one from the Crystallography Open Database"}, "values": {"mean_U_by_linear_response_in_eV": 3.33, "mean_V_to_the_ligands_by_linear_response_in_eV": 0.27, "band_gap_by_PBEsol+U+V_in_eV": 1.0, "largest_moment_of_an_atom_by_PBEsol+U+V_in_μB": 0, "d_share_of_the_valence-band_top_by_PBEsol+U+V_in_%": 3}, "notes_on_the_results": {"notes": ["U: Nb 3.33 eV. V: Nb–I 0.29 eV at 2.65 Å and 0.19 eV at 2.95 Å, with 0.32 eV at lengths between.", "Raising the d levels of one Nb atom drives electrons out of its shell at 0.975 per eV with the potential held, and at 0.223 once the other electrons have responded. U is roughly the difference of those two rates' reciprocals.", "Occupations of the natural d orbitals, out of 1: Nb, 3.35 electrons, 0.44, 0.42, 0.27 × 3 of each spin.", "Band gap: U and V give 1.00 eV, the same U alone gives 0.88 eV, and plain PBEsol gives 0.65 eV.", "Within 0.3 eV of the k-mesh's band edges, the valence band is 96% I p and 3% Nb d, and the conduction band 74% Nb d and 23% I p. Here d is counted on the 2+ ions' orbitals."]}, "run_times": {"this_calculation": ["PBEsol+U+V self-consistent Hubbard parameters by DFPT with ground states and bands (12 atoms, 4 k-points, 4-point q-mesh): 5.4 min on 16 vCPUs (AMD EPYC)."]}}